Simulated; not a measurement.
{"material": "ZrO2 with Y on 6.25% of the cation sites and Ta on 6.25% of the cation sites, as a (001) film at +2% biaxial strain", "series": ["Fluorite oxides with 2 Y on cation sites and 2 Ta on cation sites, in a cell of 32 formula units, as a (001) film at +2% strain: the host changes", "ZrO2 with 2 Y on cation sites and 2 Ta on cation sites, in a cell of 32 formula units, as a (001) film: the strain changes", "ZrO2 with 2 X on cation sites and 2 Ta on cation sites, in a cell of 32 formula units, as a (001) film at +2% strain: the element X changes"], "method": "Plane-wave PAW DFT in our DFT code, with static nuclei, in a neutral periodic cell of 32 formula units, Zr28Y2Ta2O64. Structures were searched with the learned potential PET-MAD, which also proposed the steps, and relaxed on r²SCAN+rVV10's forces at the k-point (¼, ¼, ¼). Values in r²SCAN, PBEsol and LDA are each relaxed again in that functional, on its own lattice, and HSE06's are single points on the r²SCAN+rVV10 structures. Energies, gaps and charges are taken on four k-points that include Γ, after a search for lower electronic states, which also tries spin in the main method, and in the others if the gap is narrow. A gap is between the last filled and the first empty level there, a defect's included. The smooth cutoff is centred at 570 eV, or 510 eV in HSE06. The film is a bulk cell with no surfaces, whose plane is held at this strain from the same composition's stress-free polar phase (positive is tensile). It can stretch and shear out of that plane. The polar phase's long axis is a, its polar and spacer layers alternate along b, and its polar axis is c. Space groups are those of the pure oxides. Each phase was tested for a plateau by relaxing its atoms further, towards 0.001 eV/Å, and then its cell if they moved, and any fall of over 0.5 meV per formula unit was kept. The cations are in one fixed quasi-random arrangement. Coordinations are Hoppe's effective ones, with their weighted bond lengths. The search for the tetragonal phase leans against forms in which Hf and Zr lose their eighth bond, and of two searches for a sevenfold phase, one that keeps it whole is preferred to one that half collapses. Each rival phase is clamped to the same plane, in the lowest of the orientations that fit it best. The polar phase has the film's named orientation, and is listed again in its own lowest one, which is the fair match for its rivals. Lattices are in the first one's axes. The orientations that are tried follow the pure phase's shape and symmetry, so with dopants or vacancies an untried one can lie lower. The other methods keep the main one's orientations, which needn't be their lowest, as the functionals differ in how far they favour a denser one. A phase that wasn't found may last in an orientation that fits less well. Two cells' levels are lined up by the mean electrostatic potential at their O atoms. There is no vibrational, surface or interface energy.", "known_errors": ["The checks against measurements give mean differences, for r²SCAN+rVV10 unless another method is named. Our marks were set beforehand. A value's is in brackets, and changes between compositions or stresses have to be within 50% of their size, with 80% going the right way.", "The polar phase's lattice constants, against measured ones of HfO2 with Ce, Y or Zr and of ZrO2: 0.6% off on 16 values (mark 1%). This met our marks.", "The HSE06 gap, against a film of Hf0.5Zr0.5O2: 6% too high on 1 value (mark 10%). This met our marks.", "The tetragonal phase's energy over the monoclinic's at 0 K, against the heats of that change in hot HfO2 and ZrO2: 28% too high on 2 values (mark 30%); the change is 98% off. This missed our marks.", "Whether the dopants with which one lab found a high remanent polarisation (Y, La, Sr, Ba, Nd, Sm and Er) favour polar over monoclinic HfO2, at 6.25%, more than those with a low one (Al, Ga, In, Mg, Co and Ni): 42 of 42 pairs go the right way. This met our marks. The order within either group wasn't tested.", "Which way HfO2's phases move with more Y, Sr, Ba, Mg or Ce, against experiment: 5 of 6 go the right way. This met our marks. The wrong one is Mg's.", "Other dopants weren't checked, nor the effects of vacancies or strain.", "VASP's r²SCAN+rVV10 differs by 6% on 23 energies (of 36 meV per formula unit on average).", "In undoped crystals, on 33 energies (of 47 meV per formula unit on average), the differences from the RPA are 6% for r²SCAN+rVV10, 33% for r²SCAN, 13% for PBEsol, 35% for LDA and 50% for HSE06.", "A doped cell's stress-free phases are searched twice, the second time harder. So a lower form may remain.", "Another quasi-random arrangement of the dopants changed 84 energies between phases by 24% on average, and 28 meV per formula unit at most."], "energy_over_the_polar_phase_meV_per_formula_unit": {"monoclinic (P2₁/c)": {"r²SCAN+rVV10": -58.4, "r²SCAN": -74.4, "PBEsol": -77.2, "LDA": -65.5, "HSE06": -92.3, "methods_agree_on_the_sign": "yes"}, "antipolar orthorhombic (Pbca)": {"r²SCAN+rVV10": -18.1, "r²SCAN": -10.4, "PBEsol": -16.0, "LDA": -20.5, "HSE06": -6.8, "methods_agree_on_the_sign": "yes"}, "best-oriented polar": {"r²SCAN+rVV10": -10.9, "r²SCAN": -10.8, "PBEsol": -10.1, "LDA": -9.5, "HSE06": -11.7, "methods_agree_on_the_sign": "yes"}}, "lowest_of_these": {"r²SCAN+rVV10": "monoclinic", "r²SCAN": "monoclinic", "PBEsol": "monoclinic", "LDA": "monoclinic", "HSE06": "monoclinic"}, "changes": {"from": "ZrO2 with Y on 6.25% of the cation sites and Ta on 6.25% of the cation sites, as a (001) film at 0% biaxial strain", "the monoclinic (P2₁/c) phase's energy over that of the polar phase in the film's named orientation, in meV per formula unit": {"r²SCAN+rVV10": -33.7, "r²SCAN": -36.7, "PBEsol": -35.4, "LDA": -35.6, "HSE06": -44.9, "methods_agree_on_the_sign": "yes"}, "the antipolar orthorhombic (Pbca) phase's energy over that of the polar phase in the film's named orientation, in meV per formula unit": {"r²SCAN+rVV10": -4.7, "r²SCAN": -1.5, "PBEsol": -5.2, "LDA": -7.3, "HSE06": -0.5, "methods_agree_on_the_sign": "too close to tell"}, "the best-oriented polar phase's energy over that of the polar phase in the film's named orientation, in meV per formula unit": {"r²SCAN+rVV10": -10.9, "r²SCAN": -10.8, "PBEsol": -10.1, "LDA": -9.5, "HSE06": -11.7, "methods_agree_on_the_sign": "yes"}, "the polar phase's gap, in eV": {"r²SCAN+rVV10": 0.02, "r²SCAN": 0.05, "PBEsol": 0.02, "LDA": -0.01, "HSE06": 0.02, "methods_agree_on_the_sign": "too close to tell"}, "the polar phase's last filled and first empty levels, in eV": {"HSE06": [-0.03, -0.01]}}, "phases": {"polar orthorhombic (Pca2₁)": {"search": "PET-MAD relaxed 17 starts, of which 17 kept this phase, and r²SCAN+rVV10 refined 1.", "r²SCAN+rVV10": {"a_b_c_A": [5.379, 5.17, 5.034], "angles_deg": [89.8, 90.0, 90.0], "volume_per_cation_site_A3": 35.0, "by_element": {"Y": {"coordination": 6.7, "bond_A": 2.282, "bader_charge_e": 2.26}, "Zr": {"coordination": 6.5, "bond_A": 2.155, "bader_charge_e": 2.69}, "Ta": {"coordination": 6.1, "bond_A": 2.039, "bader_charge_e": 3.03}, "O": {"coordination": 3.3, "bond_A": 2.151, "bader_charge_e": -1.34}}, "mean_anion_shifts_from_fluorite_A": {"tetragonal_along_a": 0.382, "polar_along_c": 0.257, "antipolar_along_c": 0.258}, "mean_stress_in_the_plane_GPa": 7.7, "rms_shift_from_the_pure_phase_A": 0.09}, "r²SCAN": {"a_b_c_A": [5.396, 5.181, 5.053], "angles_deg": [89.8, 90.1, 90.0]}, "PBEsol": {"a_b_c_A": [5.366, 5.16, 5.019], "angles_deg": [89.8, 90.0, 90.0]}, "LDA": {"a_b_c_A": [5.32, 5.124, 4.972], "angles_deg": [89.8, 89.9, 90.0]}, "gap_eV": {"r²SCAN+rVV10": 4.17, "r²SCAN": 4.21, "PBEsol": 3.66, "LDA": 3.64, "HSE06": 5.29}}, "monoclinic (P2₁/c)": {"search": "PET-MAD relaxed 21 starts, of which 21 kept this phase, and r²SCAN+rVV10 refined 2.", "r²SCAN+rVV10": {"a_b_c_A": [5.379, 5.17, 5.16], "angles_deg": [90.3, 99.5, 90.0], "volume_per_cation_site_A3": 35.38, "by_element": {"Y": {"coordination": 6.7, "bond_A": 2.252, "bader_charge_e": 2.24}, "Zr": {"coordination": 6.6, "bond_A": 2.139, "bader_charge_e": 2.68}, "Ta": {"coordination": 6.4, "bond_A": 2.041, "bader_charge_e": 3.04}, "O": {"coordination": 3.4, "bond_A": 2.139, "bader_charge_e": -1.34}}, "mean_stress_in_the_plane_GPa": 0.0}, "r²SCAN": {"a_b_c_A": [5.396, 5.181, 5.172], "angles_deg": [90.3, 99.5, 90.0]}, "PBEsol": {"a_b_c_A": [5.366, 5.16, 5.152], "angles_deg": [90.3, 99.8, 90.0]}, "LDA": {"a_b_c_A": [5.32, 5.124, 5.114], "angles_deg": [90.3, 99.9, 90.0]}, "gap_eV": {"r²SCAN+rVV10": 4.03, "r²SCAN": 4.06, "PBEsol": 3.51, "LDA": 3.49, "HSE06": 5.11}, "last_filled_and_first_empty_levels'_shifts_from_the_polar_phase_eV": {"HSE06": [0.05, -0.13]}}, "antipolar orthorhombic (Pbca)": {"search": "PET-MAD relaxed 18 starts, of which 18 kept this phase, and r²SCAN+rVV10 refined 1.", "r²SCAN+rVV10": {"a_b_c_A": [5.379, 5.17, 4.958], "volume_per_cation_site_A3": 34.47, "by_element": {"Y": {"coordination": 6.8, "bond_A": 2.284, "bader_charge_e": 2.25}, "Zr": {"coordination": 6.7, "bond_A": 2.163, "bader_charge_e": 2.69}, "Ta": {"coordination": 6.7, "bond_A": 2.063, "bader_charge_e": 3.04}, "O": {"coordination": 3.4, "bond_A": 2.156, "bader_charge_e": -1.34}}, "mean_stress_in_the_plane_GPa": 7.3}, "r²SCAN": {"a_b_c_A": [5.396, 5.181, 4.972]}, "PBEsol": {"a_b_c_A": [5.366, 5.16, 4.948]}, "LDA": {"a_b_c_A": [5.32, 5.124, 4.91]}, "gap_eV": {"r²SCAN+rVV10": 4.02, "r²SCAN": 4.02, "PBEsol": 3.51, "LDA": 3.51, "HSE06": 5.13}, "last_filled_and_first_empty_levels'_shifts_from_the_polar_phase_eV": {"HSE06": [-0.08, -0.23]}}, "tetragonal (P4₂/nmc)": {"search": "PET-MAD relaxed 1 start, of which 0 kept this phase, and r²SCAN+rVV10 refined 1.", "not_found": "In r²SCAN+rVV10 it relaxed to a structure nearer to the monoclinic phase. It ended 0.08 Å rms from the pure monoclinic phase, with 0 atoms over 0.7 Å from its sites, and 9% of the way to the tetragonal phase. That end lies at -59.6 meV per formula unit from the polar phase."}, "best-oriented polar": {"search": "PET-MAD relaxed 18 starts, of which 18 kept this phase, and r²SCAN+rVV10 refined 2.", "r²SCAN+rVV10": {"a_b_c_A": [5.379, 5.17, 5.009], "angles_deg": [89.7, 90.0, 90.0], "volume_per_cation_site_A3": 34.82, "by_element": {"Y": {"coordination": 6.7, "bond_A": 2.276, "bader_charge_e": 2.26}, "Zr": {"coordination": 6.6, "bond_A": 2.153, "bader_charge_e": 2.69}, "Ta": {"coordination": 6.2, "bond_A": 2.04, "bader_charge_e": 3.03}, "O": {"coordination": 3.3, "bond_A": 2.148, "bader_charge_e": -1.34}}, "mean_stress_in_the_plane_GPa": 6.0}, "r²SCAN": {"a_b_c_A": [5.396, 5.181, 5.025], "angles_deg": [89.7, 90.0, 90.0]}, "PBEsol": {"a_b_c_A": [5.366, 5.16, 4.996], "angles_deg": [89.7, 90.0, 90.0]}, "LDA": {"a_b_c_A": [5.32, 5.124, 4.953], "angles_deg": [89.7, 90.0, 90.0]}, "gap_eV": {"r²SCAN+rVV10": 4.17, "r²SCAN": 4.22, "PBEsol": 3.66, "LDA": 3.62, "HSE06": 5.29}, "last_filled_and_first_empty_levels'_shifts_from_the_polar_phase_eV": {"HSE06": [-0.02, -0.01]}}, "non-polar orthorhombic (Pbcn)": {"not_found": "It wasn't found without stress, so it wasn't tried as a film."}}, "r²SCAN+rVV10_structure_of_the_polar_phase": {"cell_A": [[10.758, 0.0, 0.0], [0.0, 10.34, 0.0], [0.003, 0.039, 10.067]], "fractional_positions": {"Y": "0.0125 0.0071 0.0011; 0.5129 0.5030 0.4994", "Zr": "0.0159 0.0076 0.5012; 0.9853 0.2437 0.2515; 0.9879 0.2427 0.7500; 0.0136 0.5075 0.0009; 0.0133 0.5079 0.4999; 0.9838 0.7449 0.2540; 0.9823 0.7422 0.7500; 0.2350 0.0068 0.2484; 0.2360 0.0077 0.7499; 0.2629 0.2410 0.9961; 0.2669 0.2391 0.4968; 0.2341 0.5065 0.7513; 0.2672 0.7435 0.9987; 0.2641 0.7439 0.5016; 0.5151 0.0084 0.0001; 0.5138 0.0054 0.4969; 0.4874 0.2422 0.2508; 0.4852 0.2411 0.7504; 0.5138 0.5067 0.0000; 0.4880 0.7431 0.2485; 0.7364 0.0107 0.2496; 0.7383 0.0077 0.7527; 0.7656 0.2457 0.0019; 0.7664 0.2424 0.5024; 0.7358 0.5099 0.2493; 0.7340 0.5059 0.7495; 0.7669 0.7443 0.9990; 0.7620 0.7423 0.4992", "Ta": "0.2331 0.5073 0.2504; 0.4845 0.7418 0.7486", "O": "0.1411 0.1480 0.1296; 0.1130 0.1404 0.3758; 0.1397 0.1387 0.6234; 0.1215 0.1496 0.8711; 0.0711 0.4140 0.1835; 0.1864 0.4096 0.4167; 0.0708 0.4058 0.6734; 0.1822 0.4092 0.9268; 0.1490 0.6338 0.1279; 0.1103 0.6380 0.3731; 0.1399 0.6386 0.6241; 0.1093 0.6400 0.8764; 0.0757 0.9012 0.1865; 0.1843 0.9069 0.4304; 0.0698 0.9052 0.6771; 0.1892 0.9034 0.9223; 0.3880 0.1172 0.1240; 0.3626 0.0990 0.3751; 0.3890 0.1083 0.6245; 0.3638 0.1064 0.8756; 0.3140 0.3593 0.1777; 0.4287 0.3267 0.4228; 0.3207 0.3477 0.6708; 0.4297 0.3431 0.9265; 0.3898 0.6085 0.1266; 0.3495 0.6077 0.3688; 0.3906 0.6216 0.6313; 0.3625 0.6118 0.8735; 0.3249 0.8482 0.1685; 0.4330 0.8380 0.4261; 0.3236 0.8423 0.6799; 0.4390 0.8388 0.9170; 0.6378 0.1415 0.1238; 0.6113 0.1383 0.3734; 0.6395 0.1324 0.6242; 0.6097 0.1411 0.8752; 0.5672 0.4070 0.1772; 0.6885 0.4010 0.4205; 0.5749 0.3997 0.6857; 0.6825 0.4116 0.9310; 0.6390 0.6395 0.1202; 0.6176 0.6478 0.3702; 0.6368 0.6468 0.6306; 0.6031 0.6454 0.8703; 0.5695 0.9076 0.1759; 0.6815 0.9086 0.4282; 0.5635 0.8946 0.6795; 0.6827 0.9104 0.9286; 0.8820 0.1173 0.1313; 0.8627 0.1097 0.3781; 0.8921 0.1089 0.6270; 0.8573 0.1166 0.8725; 0.8235 0.3508 0.1738; 0.9367 0.3413 0.4288; 0.8210 0.3439 0.6762; 0.9356 0.3432 0.9277; 0.8921 0.6146 0.1248; 0.8619 0.6082 0.3758; 0.8872 0.6087 0.6245; 0.8578 0.6042 0.8759; 0.8205 0.8475 0.1744; 0.9312 0.8424 0.4283; 0.8166 0.8449 0.6750; 0.9266 0.8337 0.9199"}}, "run_times": ["one phase's search with PET-MAD, and its r²SCAN+rVV10 relaxations in our DFT code, 10 runs (96 atoms): 150 to 402 s each on 8 vCPUs (AMD EPYC).", "tighter r²SCAN+rVV10 relaxations of the phases in our DFT code, 5 runs (96 atoms): 66 to 257 s each on 8 vCPUs (Intel Xeon).", "one phase's r²SCAN+rVV10 relaxations in our DFT code as a clamped film, with starts and steps from PET-MAD, 5 runs (96 atoms): 160 to 478 s each on 8 vCPUs (AMD EPYC, Intel Xeon).", "r²SCAN+rVV10 single points in our DFT code, with a search for lower electronic states and Bader charges (96 atoms): 2,386 s on 8 vCPUs (Intel Xeon).", "the phases, bands and saddle relaxed again in r²SCAN, in our DFT code, with steps from PET-MAD (96 atoms): 5,309 s on 8 vCPUs (Intel Xeon).", "tighter r²SCAN relaxations of the phases in our DFT code (96 atoms): 216 s on 8 vCPUs (AMD EPYC).", "r²SCAN single points in our DFT code, with a search for lower electronic states (96 atoms): 597 s on 8 vCPUs (AMD EPYC 9755).", "the phases, bands and saddle relaxed again in PBEsol, in our DFT code, with steps from PET-MAD (96 atoms): 3,342 s on 8 vCPUs (AMD EPYC).", "tighter PBEsol relaxations of the phases in our DFT code (96 atoms): 232 s on 8 vCPUs (Intel Xeon).", "PBEsol single points in our DFT code, with a search for lower electronic states (96 atoms): 146 s on 8 vCPUs (AMD EPYC).", "the phases, bands and saddle relaxed again in LDA, in our DFT code, with steps from PET-MAD (96 atoms): 4,452 s on 8 vCPUs (Intel Xeon).", "tighter LDA relaxations of the phases in our DFT code (96 atoms): 159 s on 8 vCPUs (AMD EPYC).", "LDA single points in our DFT code, with a search for lower electronic states (96 atoms): 161 s on 8 vCPUs (AMD EPYC).", "HSE06 single points in our DFT code, with a search for lower electronic states, 2 runs (96 atoms): 61 to 75 s each on one H100."]}